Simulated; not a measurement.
{"formula": "RbCuCl3", "space_group": "C2/c", "property": "altermagnetism and spin splitting", "method": {"name": "r²SCAN+U (U = 3 eV on Cu)", "program": "dft", "known_error": "Its classing of a given order agreed with a second analysis for all 137 antiferromagnets in our tests, so it is as sure as the calculated order and structure."}, "notes": ["The remaining notes are on the crystal's structure and ground state.", "A measured crystal that otherwise matches it is reported with a distortion to a lower symmetry, which the calculated one lacks.", "In our tests on five chlorides and bromides, the gap in r²SCAN with a U was up to 1.5 eV too narrow.", "r²SCAN+U can choose the wrong magnetic order, or give one to a crystal that really has none."], "structure": {"cell": {"a": 12.107, "b": 6.933, "c": 12.351, "beta": 91.77}, "sites": [["Rb", "8f", 0.1666, 0.4769, 0.3726], ["Cu", "4a", 0, 0, 0], ["Cu", "4e", 0, 0.9528, 0.25], ["Cl", "8f", 0.0734, 0.1948, 0.1402], ["Cl", "8f", 0.084, 0.2771, 0.6468], ["Cl", "8f", 0.162, 0.0198, 0.9106]], "relaxed_in": "r²SCAN+U (U = 3 eV on Cu)", "starting_structure": "a measured one from the Crystallography Open Database"}, "values": {"is_altermagnet": false, "largest_spin_moment_within_a_sphere_μB": 0.59, "best_other_order_less_best_altermagnet_meV_per_magnetic_atom": -6.1}, "ground_state": {"method": "r²SCAN+U", "program": "dft", "energy_above_hull_meV_per_atom": 0, "magnetic_order": "antiferromagnetic"}, "notes_on_the_results": {"notes": ["In the calculated order, spins are parallel out to 6.21 Å, and opposed in all of the Cu1–Cu1 pairs at 6.93 Å and in all of the Cu2–Cu2 pairs at 6.93 Å. An element's sites are numbered as they come in the structure. The real crystal's pattern can be another.", "It isn't an altermagnet, since a translation takes one spin's atoms to the other's, which makes the two spins' bands the same at every k-point. Of the orders that were searched, the best altermagnet lies 6.1 meV per Cu higher. That compares the best order of each sort on the structure and k-points of the search's rougher runs, and so leaves out what each gains by relaxing.", "The remaining notes are on the crystal's structure and ground state.", "The crystal's relaxation began in space group C2 with 20 atoms in the primitive cell, and ended within 0.03 Å of the higher symmetry of space group C2/c."]}}